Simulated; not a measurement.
{"formula": "Ba2NiWO6", "space_group": "Fm-3m", "property": "band gap", "method": {"name": "HSE06, without phonons or spin–orbit coupling, but for the values that name the coupling", "program": "dft", "known_error": "In our tests on 44 magnetic insulators of 3d metals, HSE06 missed the measured gap, mostly an edge of absorption, by 0.7 eV on average, and was usually too wide."}, "notes": ["Whether the gap is direct is judged in the zone of the magnetic cell, which is twice as large as the crystal's primitive cell and folds its bands.", "Excitations within a partly filled d shell can absorb light far below this gap.", "That is with the moments along c, and is only an estimate, since a magnet's band edges may be other states in the two methods.", "The remaining notes are on the crystal's structure and ground state.", "r²SCAN+U can choose the wrong magnetic order, or give one to a crystal that really has none."], "structure": {"cell": {"a": 8.087}, "sites": [["Ba", "8c", 0.25, 0.25, 0.25], ["Ni", "4a", 0, 0, 0], ["W", "4b", 0.5, 0.5, 0.5], ["O", "24e", 0.2615, 0, 0]], "relaxed_in": "r²SCAN+U (U = 2.4 eV on Ni and 3 eV on W)", "starting_structure": "a measured one from the Crystallography Open Database"}, "values": {"band_gap_eV": 4.54, "gap_type": "indirect", "least_direct_gap_eV": 4.64, "band_gap_with_spin_orbit_eV": 4.46, "sizes_of_the_largest_moments_within_atomic_spheres_μB": {"Ni": 1.75}}, "measured": ["Measured: band gap 3.2 eV (powder, UV-visible diffuse reflectance).", "Measured: ordered moment 2.3 μB (perovskite, for Ni, neutron diffraction)."], "ground_state": {"method": "r²SCAN+U", "program": "dft", "energy_above_hull_meV_per_atom": 0, "band_gap_eV": 3.64, "band_gap_with_spin_orbit_eV": 3.57, "magnetic_order": "antiferromagnetic"}, "notes_on_the_results": {"notes": ["The gap with spin–orbit coupling is HSE06's, less the 0.08 eV that the coupling takes from the gap in r²SCAN+U on this structure."]}, "run_times": {"this_property": ["HSE06 single point with band energies (20 atoms, 25 k-points, bands at 2 k-points, spin-polarised): 76 s on 16 vCPUs (AMD EPYC)."]}}